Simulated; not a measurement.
{"material": "amorphous Hf₄₈Si₃₅Al₁₇ oxide", "nominal_atomic_percent": {"Al": 5.83, "Hf": 16.47, "O": 65.69, "Si": 12.01}, "how_its_cells_were_made": "The learned potential PET-MAD-S 1.6 cooled 6 melts of about 100 atoms (starting temperature 4000 to 4400 K) at 88 to 98 K/ps, with its pressure corrected to DFT's, to 45% of their starting temperature, and then to 300 K in a few ps. VASP, in r²SCAN+rVV10 without spin, then relaxed each glass's atoms and volume at 0 K. Springs kept the hot anions from pairing. So fast a quench leaves more disorder than a real glass has, and the composition may really crystallise or unmix.", "cell": "Number 3 of 6. One cell's values scatter about the glass's.", "atoms_in_the_cell": {"Al": 6, "Hf": 17, "O": 67, "Si": 12}, "structure": {"method": "A learned potential's quench, last relaxed in r²SCAN+rVV10 by our DFT code.", "cubic_cell_side_angstrom": 10.665, "positions_angstrom": {"Al": [[3.75, 0.27, 5.95], [8.47, 8.01, 7.17], [0.55, 9.88, 1.26], [4.41, 3.38, 4.96], [6.32, 9.68, 1.89], [2.46, 2.29, 7.2]], "Hf": [[3.6, 8.91, 0.05], [5.28, 6.98, 8.81], [0.18, 7.57, 5.44], [5.4, 8.44, 5.29], [1.3, 3.97, 4.47], [3.36, 1.35, 2.56], [2.76, 9.09, 3.39], [7.28, 9.54, 9.54], [1.04, 6.64, 1.29], [2.6, 4.73, 9.45], [8.49, 6.96, 0.96], [10.18, 4.52, 7.13], [0.3, 7.21, 8.85], [8.81, 5.07, 4.08], [9.87, 10.58, 8.04], [7.95, 1.7, 0.38], [4.91, 2.02, 9.92]], "O": [[10.43, 3.68, 3.18], [5.49, 1.49, 7.97], [7.66, 5.57, 5.7], [9.92, 0.35, 1.67], [3.84, 5.62, 8.37], [1.67, 7.13, 6.84], [1.21, 3.29, 6.4], [6.5, 5.23, 8.13], [1.9, 10.57, 2.28], [9.28, 7.13, 4.36], [6.36, 8.86, 3.52], [1.16, 8.85, 4.39], [3.62, 2.1, 5.83], [6.25, 2.53, 1.26], [9.67, 5.57, 2.02], [7.44, 0.43, 2.15], [10.09, 6.52, 10.42], [3.33, 5.57, 1.97], [3.06, 2.89, 8.73], [5.74, 4.97, 2.1], [1.97, 6.82, 10.14], [7.49, 8.74, 0.82], [9.7, 1.26, 6.65], [4.57, 9.77, 1.65], [1.04, 4.52, 0.86], [3.52, 0.05, 9.6], [3.83, 10.64, 4.15], [9.84, 9.0, 6.47], [3.63, 1.84, 0.77], [5.44, 8.82, 9.84], [7.53, 3.72, 3.36], [3.3, 4.76, 4.57], [1.53, 6.16, 3.49], [2.17, 2.58, 3.43], [7.42, 8.22, 5.56], [2.51, 8.06, 1.68], [1.51, 9.7, 10.42], [8.85, 9.37, 3.52], [9.13, 1.26, 4.06], [4.97, 2.75, 3.43], [3.39, 9.02, 6.0], [9.66, 6.59, 7.33], [8.87, 4.15, 8.52], [5.54, 4.1, 5.97], [3.66, 8.19, 8.44], [4.76, 6.75, 0.18], [9.17, 3.45, 5.53], [9.34, 8.68, 8.91], [7.49, 5.66, 10.42], [5.46, 10.33, 6.18], [7.61, 10.41, 7.63], [10.65, 5.39, 5.31], [2.59, 0.52, 7.32], [0.86, 5.14, 8.46], [5.38, 6.77, 6.45], [1.41, 9.22, 8.07], [3.98, 7.35, 3.97], [6.3, 0.52, 10.38], [7.06, 7.87, 8.23], [6.91, 3.05, 9.68], [0.73, 0.96, 8.87], [8.81, 0.44, 9.74], [4.32, 4.19, 10.62], [7.61, 6.84, 2.83], [10.47, 8.25, 1.5], [9.3, 3.13, 0.8], [7.2, 1.63, 5.85]], "Si": [[7.5, 4.5, 9.26], [7.94, 8.09, 3.94], [4.64, 5.37, 1.01], [2.0, 10.63, 8.97], [6.18, 3.46, 2.54], [8.77, 1.88, 5.5], [6.48, 0.72, 6.98], [6.29, 5.37, 6.48], [8.89, 0.18, 2.9], [10.32, 4.07, 1.58], [2.6, 8.36, 7.26], [3.16, 6.02, 3.52]]}}, "density": {"method": "The volume that VASP's r²SCAN+rVV10 gave after the learned potential's quench.", "known_error": "It was 4% from the measured density (root mean square) in 45 oxide glasses and dense films.", "g_per_cm3": 6.3}, "thermal_conductivity": {"method": "Calculated by the harmonic theory of Allen and Feldman, in r²SCAN+rVV10 without spin, by our plane-wave PAW DFT code. That relaxed the cell's atoms again at its volume, to 0.003 eV/Å, and found its force constants by perturbation theory, at 500 eV and Γ. They were interpolated to 4×4×4 wavevectors, with the long-ranged forces of the Born charges. A mode's diffusivity sums its couplings to the others by the heat flux, and we gave that sum's delta function a Gaussian's standard deviation of 1.3 meV, which is four spacings of the lower half of the modes. The modes have Bose–Einstein statistics, and the structure is frozen at every temperature. Anharmonicity, the long free paths of sound waves, any electrons' heat and a film's interfaces are left out.", "known_error": "It usually reads low, and it failed its check on films. For about 55 bulk oxide glasses at room temperature, it gave a median 0.8 of the measured value, and 0.65 to 1.1 for eight in ten. About a quarter of those were measured as diffusivities, which we multiplied by our own heat capacities. For 19 oxide and nitride films the median was 0.8 too, but that range was 0.5 to 1.6, and it predicted the changes between one laboratory's films no better than assuming none. In–Zn and In–Ga–Zn oxides read 0.45 to 0.75, and no oxide of Hf or Zr could be checked. Other temperatures are nearly unchecked, and the cold values can be much lower still, as Si₃N₄'s was at 100 K.", "at_300_k_w_per_m_k": 0.779, "along_x_y_and_z_at_300_k_w_per_m_k": [0.767, 0.746, 0.824], "by_temperature_w_per_m_k": {"100 K": 0.365, "150 K": 0.517, "200 K": 0.631, "250 K": 0.716, "300 K": 0.779, "400 K": 0.862, "500 K": 0.912, "600 K": 0.943}}, "dielectric_response": {"method": "Perturbation theory in r²SCAN+rVV10 by our DFT code, on a shifted 2×2×2 mesh, with the ions' part from the harmonic modes at Γ. One soft mode can dominate that part in a cell.", "known_error": "These weren't themselves checked against measurements. In 356 oxide cells both constants were a median 2% above those of a method in VASP, whose static constant erred by about 25% against measured oxides. That one was 1.6 to 1.8 times too high for five of nine films with much La or Zr, and only 0.4 to 0.6 of the four highest measured constants, those of Nb₂O₅, SrTa₂O₆, LaLuO₃ and a bismuth borate.", "electronic_dielectric_constant": 3.49, "static_dielectric_constant": 13.1, "mean_born_charges_e": {"Al": 3.0, "Hf": 4.82, "O": -2.12, "Si": 3.5}}, "run_times": ["r²SCAN+rVV10 relaxation, perturbation theory with a field and Allen–Feldman sums in our DFT code (102 atoms): 645 s on 16 vCPUs (AMD EPYC)."]}